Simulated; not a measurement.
{"material": "amorphous Al₀.₈Er₀.₂O₁.₅ on 4H-SiC", "family": "amorphous insulators on GaN and silicon carbide", "design": {"channel": "4H-SiC", "host": "Al", "guest": "Er", "share": 0.2, "nitrogen": 0}, "what": "one periodic stack of amorphous Al₀.₈Er₀.₂O₁.₅ and 4H-SiC(0001), with two interfaces", "formula": "Al35Er9C120H24O78Si120", "method": "Quenched from the melt with the learned potential PET-MAD, and partly relaxed in r²SCAN (our DFT code) with the channel's inner planes held. The barriers use this stack's line-up, HSE06 edges for the channel, and dielectric-dependent PBE0 edges for the vibrating glass. The channel is two mirrored halves, whose backs are capped with hydrogen and face each other across a gap.", "check_against_measurements": {"summary": "Barriers for holes were compared with 18 photoemission values from three groups, mostly of simple oxides on GaN. A change of insulator within one group's values was 0.63 eV off, against 1.03 eV for predicting no change, but among the metal oxides alone it was hardly better than predicting no change. Barriers for electrons failed the same check (1.6 eV off, no better than no change), and oxynitrides, the interface's own dipole and the other properties are unchecked.", "properties": {"barrier for holes": {"bar": "missed, with an error in a change of 0.63 eV, where 0.5 was allowed and predicting no change gives 1.03", "least_change_taken_as_resolved": "0.65 eV"}}, "failed": {"barrier for electrons": "an error in a change of 1.63 eV, against a bar of 0.50 and 1.60 for predicting no change"}}, "known_limit": "Against 12 measured cases on GaN and SiC, ten of this method's conduction edges were within about 0.8 eV, as often high as low. MgO's was about 3 eV too low, and that of an oxide of Al and Ti 1.5 eV too high. So a change in the barrier for electrons between insulators was no better than predicting none. Where our DFT code holds a lanthanide's 4f shell in the core, it uses pslibrary's PAW files with an added f projector. That projector was set by agreement with VASP, so a repeat in VASP isn't wholly independent.", "caveats": ["The learned potential treated Er as Y. DFT has Er with its 4f shell in the core, so the edges leave out any 4f levels.", "By our own rule, a cell is partly crystallised if its cations' strongest Bragg peak is over half a perfect crystal's. Glassy ones have 0.15 to 0.4 of it, and some lie between.", "The hybrid's gaps of these glasses can miss those of real films by about 2 eV either way. Silica's is 9.9 eV against a measured 8.9 (Afanas'ev and Stesmans, 2000), and MgO's barriers on GaN are 2.3 eV for holes and 0.1 for electrons, against a measured 1.2 and 2.8 (Supardan and colleagues, 2019)."], "against_photoemission": "This very pair wasn't compared. In the check's Al₂O₃ on 4H-SiC, the insulator's conduction edge over the channel's valence edge is 0.82 eV below one group's measured value, and the barrier for holes is 0.71 eV above one group's measured value. This design may miss by another amount.", "quench_ps": 13.8, "partly_crystallised": false, "strongest_bragg_peak_of_the_cations": 0.275, "barriers_ev": {"electrons": 1.127, "holes": 2.552}, "r2scan_gap_at_one_k_point_ev": 2.894, "largest_force_left_ev_angstrom": 0.646, "structure_from_learned_potential": {"lattice_angstrom": [[9.228, 5.328, 0.0], [-9.228, 5.328, 0.0], [0.0, 0.0, 44.329]], "sites_fractional": [["Si", 0.0049, 0.5104, 0.6187], ["Si", 0.1731, 0.8409, 0.6186], ["Si", 0.0021, 0.0108, 0.62], ["Si", 0.1684, 0.3427, 0.6187], ["Si", 0.3372, 0.6764, 0.6185], ["Si", 0.3359, 0.1772, 0.6205], ["Si", 0.5061, 0.5073, 0.6197], ["Si", 0.6686, 0.8396, 0.616], ["Si", 0.5025, 0.0047, 0.6156], ["Si", 0.671, 0.3358, 0.6186], ["Si", 0.8357, 0.6723, 0.6192], ["Si", 0.8384, 0.1726, 0.6153], ["C", 0.1704, 0.6733, 0.6038], ["C", 0.3361, 0.0094, 0.6046], ["C", 0.169, 0.1741, 0.6051], ["C", 0.3387, 0.5079, 0.6054], ["C", 0.5018, 0.8379, 0.6027], ["C", 0.5041, 0.3392, 0.6054], ["C", 0.6703, 0.6719, 0.6044], ["C", 0.837, 0.0048, 0.6032], ["C", 0.6699, 0.1714, 0.6026], ["C", 0.8356, 0.5056, 0.6049], ["C", 0.0031, 0.8407, 0.606], ["C", 0.003, 0.3424, 0.6038], ["Si", 0.1672, 0.6676, 0.5614], ["Si", 0.3333, 0.002, 0.5616], ["Si", 0.1671, 0.1677, 0.5621], ["Si", 0.3344, 0.5013, 0.562], ["Si", 0.4998, 0.8335, 0.5606], ["Si", 0.5003, 0.3341, 0.5621], ["Si", 0.6671, 0.6668, 0.5615], ["Si", 0.8343, 0.0006, 0.5609], ["Si", 0.667, 0.1676, 0.5606], ["Si", 0.8336, 0.5009, 0.5618], ["Si", 0.0004, 0.8347, 0.5622], ["Si", 0.0008, 0.3354, 0.5612], ["C", 0.1667, 0.5, 0.5473], ["C", 0.3333, 0.8333, 0.5473], ["C", 0.1667, 1.0, 0.5473], ["C", 0.3333, 0.3333, 0.5473], ["C", 0.5, 0.6667, 0.5473], ["C", 0.5, 0.1667, 0.5473], ["C", 0.6667, 0.5, 0.5473], ["C", 0.8333, 0.8333, 0.5473], ["C", 0.6667, 1.0, 0.5473], ["C", 0.8333, 0.3333, 0.5473], ["C", 0.0, 0.6667, 0.5473], ["C", 0.0, 0.1667, 0.5473], ["Si", 0.1667, 0.5, 0.5046], ["Si", 0.3333, 0.8333, 0.5046], ["Si", 0.1667, 1.0, 0.5046], ["Si", 0.3333, 0.3333, 0.5046], ["Si", 0.5, 0.6667, 0.5046], ["Si", 0.5, 0.1667, 0.5046], ["Si", 0.6667, 0.5, 0.5046], ["Si", 0.8333, 0.8333, 0.5046], ["Si", 0.6667, 1.0, 0.5046], ["Si", 0.8333, 0.3333, 0.5046], ["Si", 0.0, 0.6667, 0.5046], ["Si", 0.0, 0.1667, 0.5046], ["C", 0.1667, 0.6667, 0.4904], ["C", 0.3333, 0.0, 0.4904], ["C", 0.1667, 0.1667, 0.4904], ["C", 0.3333, 0.5, 0.4904], ["C", 0.5, 0.8333, 0.4904], ["C", 0.5, 0.3333, 0.4904], ["C", 0.6667, 0.6667, 0.4904], ["C", 0.8333, 0.0, 0.4904], ["C", 0.6667, 0.1667, 0.4904], ["C", 0.8333, 0.5, 0.4904], ["C", 0.0, 0.8333, 0.4904], ["C", 0.0, 0.3333, 0.4904], ["Si", 0.1667, 0.6667, 0.4478], ["Si", 0.3333, 0.0, 0.4478], ["Si", 0.1667, 0.1667, 0.4478], ["Si", 0.3333, 0.5, 0.4478], ["Si", 0.5, 0.8333, 0.4478], ["Si", 0.5, 0.3333, 0.4478], ["Si", 0.6667, 0.6667, 0.4478], ["Si", 0.8333, 0.0, 0.4478], ["Si", 0.6667, 0.1667, 0.4478], ["Si", 0.8333, 0.5, 0.4478], ["Si", 0.0, 0.8333, 0.4478], ["Si", 0.0, 0.3333, 0.4478], ["C", 1.0, 0.5, 0.4337], ["C", 0.1667, 0.8333, 0.4337], ["C", 0.0, 0.0, 0.4337], ["C", 0.1667, 0.3333, 0.4337], ["C", 0.3333, 0.6667, 0.4337], ["C", 0.3333, 0.1667, 0.4337], ["C", 0.5, 0.5, 0.4337], ["C", 0.6667, 0.8333, 0.4337], ["C", 0.5, 1.0, 0.4337], ["C", 0.6667, 0.3333, 0.4337], ["C", 0.8333, 0.6667, 0.4337], ["C", 0.8333, 0.1667, 0.4337], ["Si", 1.0, 0.5, 0.391], ["Si", 0.1667, 0.8333, 0.391], ["Si", 0.0, 0.0, 0.391], ["Si", 0.1667, 0.3333, 0.391], ["Si", 0.3333, 0.6667, 0.391], ["Si", 0.3333, 0.1667, 0.391], ["Si", 0.5, 0.5, 0.391], ["Si", 0.6667, 0.8333, 0.391], ["Si", 0.5, 1.0, 0.391], ["Si", 0.6667, 0.3333, 0.391], ["Si", 0.8333, 0.6667, 0.391], ["Si", 0.8333, 0.1667, 0.391], ["C", 0.1667, 0.6667, 0.3768], ["C", 0.3333, 0.0, 0.3768], ["C", 0.1667, 0.1667, 0.3768], ["C", 0.3333, 0.5, 0.3768], ["C", 0.5, 0.8333, 0.3768], ["C", 0.5, 0.3333, 0.3768], ["C", 0.6667, 0.6667, 0.3768], ["C", 0.8333, 0.0, 0.3768], ["C", 0.6667, 0.1667, 0.3768], ["C", 0.8333, 0.5, 0.3768], ["C", 0.0, 0.8333, 0.3768], ["C", 0.0, 0.3333, 0.3768], ["H", 0.1667, 0.6667, 0.3526], ["H", 0.3333, 0.0, 0.3526], ["H", 0.1667, 0.1667, 0.3526], ["H", 0.3333, 0.5, 0.3526], ["H", 0.5, 0.8333, 0.3526], ["H", 0.5, 0.3333, 0.3526], ["H", 0.6667, 0.6667, 0.3526], ["H", 0.8333, 0.0, 0.3526], ["H", 0.6667, 0.1667, 0.3526], ["H", 0.8333, 0.5, 0.3526], ["H", 0.0, 0.8333, 0.3526], ["H", 0.0, 0.3333, 0.3526], ["Si", 0.0045, 0.5067, 0.0017], ["Si", 0.1702, 0.8386, 0.9998], ["Si", 0.0025, 0.0052, 0.9988], ["Si", 0.1695, 0.3376, 0.0018], ["Si", 0.3319, 0.6711, 0.0001], ["Si", 0.3339, 0.1694, 0.0009], ["Si", 0.5032, 0.5013, 0.0005], ["Si", 0.6604, 0.8265, 0.9977], ["Si", 0.5022, 0.0024, 0.9994], ["Si", 0.6709, 0.3343, 0.0], ["Si", 0.8284, 0.6614, 0.9973], ["Si", 0.8374, 0.1716, 0.9996], ["C", 0.169, 0.6725, 0.0148], ["C", 0.3357, 0.0038, 0.0144], ["C", 0.1677, 0.1698, 0.015], ["C", 0.3362, 0.5049, 0.0137], ["C", 0.4995, 0.8345, 0.0137], ["C", 0.5028, 0.3341, 0.0139], ["C", 0.6676, 0.6669, 0.0141], ["C", 0.8315, 0.9996, 0.0116], ["C", 0.6693, 0.1676, 0.0136], ["C", 0.8348, 0.5013, 0.0145], ["C", 0.9986, 0.8338, 0.0116], ["C", 0.0028, 0.3368, 0.0149], ["Si", 0.1673, 0.6681, 0.0572], ["Si", 0.3338, 0.0006, 0.0568], ["Si", 0.1666, 0.1669, 0.0572], ["Si", 0.3342, 0.5014, 0.0569], ["Si", 0.5, 0.8334, 0.0565], ["Si", 0.5008, 0.3335, 0.0568], ["Si", 0.6672, 0.6669, 0.0565], ["Si", 0.8326, 0.9995, 0.0558], ["Si", 0.6671, 0.1667, 0.0566], ["Si", 0.8333, 0.5005, 0.0568], ["Si", 0.9993, 0.8331, 0.0557], ["Si", 0.0001, 0.3335, 0.0572], ["C", 0.1667, 0.5, 0.0709], ["C", 0.3333, 0.8333, 0.0709], ["C", 0.1667, 1.0, 0.0709], ["C", 0.3333, 0.3333, 0.0709], ["C", 0.5, 0.6667, 0.0709], ["C", 0.5, 0.1667, 0.0709], ["C", 0.6667, 0.5, 0.0709], ["C", 0.8333, 0.8333, 0.0709], ["C", 0.6667, 1.0, 0.0709], ["C", 0.8333, 0.3333, 0.0709], ["C", 0.0, 0.6667, 0.0709], ["C", 0.0, 0.1667, 0.0709], ["Si", 0.1667, 0.5, 0.1136], ["Si", 0.3333, 0.8333, 0.1136], ["Si", 0.1667, 1.0, 0.1136], ["Si", 0.3333, 0.3333, 0.1136], ["Si", 0.5, 0.6667, 0.1136], ["Si", 0.5, 0.1667, 0.1136], ["Si", 0.6667, 0.5, 0.1136], ["Si", 0.8333, 0.8333, 0.1136], ["Si", 0.6667, 1.0, 0.1136], ["Si", 0.8333, 0.3333, 0.1136], ["Si", 0.0, 0.6667, 0.1136], ["Si", 0.0, 0.1667, 0.1136], ["C", 0.1667, 0.6667, 0.1278], ["C", 0.3333, 0.0, 0.1278], ["C", 0.1667, 0.1667, 0.1278], ["C", 0.3333, 0.5, 0.1278], ["C", 0.5, 0.8333, 0.1278], ["C", 0.5, 0.3333, 0.1278], ["C", 0.6667, 0.6667, 0.1278], ["C", 0.8333, 0.0, 0.1278], ["C", 0.6667, 0.1667, 0.1278], ["C", 0.8333, 0.5, 0.1278], ["C", 0.0, 0.8333, 0.1278], ["C", 0.0, 0.3333, 0.1278], ["Si", 0.1667, 0.6667, 0.1704], ["Si", 0.3333, 0.0, 0.1704], ["Si", 0.1667, 0.1667, 0.1704], ["Si", 0.3333, 0.5, 0.1704], ["Si", 0.5, 0.8333, 0.1704], ["Si", 0.5, 0.3333, 0.1704], ["Si", 0.6667, 0.6667, 0.1704], ["Si", 0.8333, 0.0, 0.1704], ["Si", 0.6667, 0.1667, 0.1704], ["Si", 0.8333, 0.5, 0.1704], ["Si", 0.0, 0.8333, 0.1704], ["Si", 0.0, 0.3333, 0.1704], ["C", 1.0, 0.5, 0.1845], ["C", 0.1667, 0.8333, 0.1845], ["C", 0.0, 0.0, 0.1845], ["C", 0.1667, 0.3333, 0.1845], ["C", 0.3333, 0.6667, 0.1845], ["C", 0.3333, 0.1667, 0.1845], ["C", 0.5, 0.5, 0.1845], ["C", 0.6667, 0.8333, 0.1845], ["C", 0.5, 1.0, 0.1845], ["C", 0.6667, 0.3333, 0.1845], ["C", 0.8333, 0.6667, 0.1845], ["C", 0.8333, 0.1667, 0.1845], ["Si", 1.0, 0.5, 0.2272], ["Si", 0.1667, 0.8333, 0.2272], ["Si", 0.0, 0.0, 0.2272], ["Si", 0.1667, 0.3333, 0.2272], ["Si", 0.3333, 0.6667, 0.2272], ["Si", 0.3333, 0.1667, 0.2272], ["Si", 0.5, 0.5, 0.2272], ["Si", 0.6667, 0.8333, 0.2272], ["Si", 0.5, 1.0, 0.2272], ["Si", 0.6667, 0.3333, 0.2272], ["Si", 0.8333, 0.6667, 0.2272], ["Si", 0.8333, 0.1667, 0.2272], ["C", 0.1667, 0.6667, 0.2414], ["C", 0.3333, 0.0, 0.2414], ["C", 0.1667, 0.1667, 0.2414], ["C", 0.3333, 0.5, 0.2414], ["C", 0.5, 0.8333, 0.2414], ["C", 0.5, 0.3333, 0.2414], ["C", 0.6667, 0.6667, 0.2414], ["C", 0.8333, 0.0, 0.2414], ["C", 0.6667, 0.1667, 0.2414], ["C", 0.8333, 0.5, 0.2414], ["C", 0.0, 0.8333, 0.2414], ["C", 0.0, 0.3333, 0.2414], ["H", 0.1667, 0.6667, 0.2656], ["H", 0.3333, 0.0, 0.2656], ["H", 0.1667, 0.1667, 0.2656], ["H", 0.3333, 0.5, 0.2656], ["H", 0.5, 0.8333, 0.2656], ["H", 0.5, 0.3333, 0.2656], ["H", 0.6667, 0.6667, 0.2656], ["H", 0.8333, 0.0, 0.2656], ["H", 0.6667, 0.1667, 0.2656], ["H", 0.8333, 0.5, 0.2656], ["H", 0.0, 0.8333, 0.2656], ["H", 0.0, 0.3333, 0.2656], ["O", 0.1855, 0.8438, 0.6553], ["Al", 0.5172, 0.8604, 0.6794], ["O", 0.9034, 0.007, 0.8614], ["O", 0.1961, 0.6451, 0.9048], ["O", 0.7104, 0.9536, 0.8128], ["O", 0.4921, 0.3457, 0.918], ["O", 0.2633, 0.0238, 0.8045], ["O", 0.8102, 0.6257, 0.7606], ["O", 0.5368, 0.3467, 0.7086], ["O", 0.5005, 0.6056, 0.7923], ["O", 0.2234, 0.5267, 0.7974], ["O", 0.3283, 0.9883, 0.917], ["O", 0.389, 0.8283, 0.81], ["Al", 0.1801, 0.0087, 0.9414], ["Er", 0.4656, 0.4546, 0.8774], ["Al", 0.1966, 0.9021, 0.8832], ["O", 0.6665, 0.2219, 0.8099], ["O", 0.5195, 0.0064, 0.6526], ["Al", 0.411, 0.9146, 0.7399], ["O", 0.0144, 0.5365, 0.6559], ["O", 0.1769, 0.3449, 0.9638], ["Al", 0.1915, 0.5228, 0.935], ["O", 0.3477, 0.5033, 0.9202], ["O", 0.6806, 0.3171, 0.6554], ["Al", 0.6748, 0.1592, 0.6691], ["Al", 0.8704, 0.9461, 0.8246], ["Al", 0.7017, 0.4762, 0.7286], ["Er", 0.9787, 0.4999, 0.8812], ["O", 0.827, 0.6659, 0.6572], ["O", 0.9185, 0.0954, 0.91], ["O", 0.9117, 0.3703, 0.7661], ["Al", 0.3403, 0.3363, 0.9405], ["Al", 0.4591, 0.2305, 0.741], ["O", 0.6292, 0.6174, 0.9098], ["Al", 0.2138, 0.1229, 0.8295], ["O", 0.1815, 0.5517, 0.7085], ["O", 0.0754, 0.244, 0.763], ["Al", 0.2429, 0.8499, 0.7962], ["O", 0.9709, 0.3066, 0.8558], ["Al", 0.1467, 0.3811, 0.6923], ["O", 0.3216, 0.1726, 0.9636], ["Al", 0.3814, 0.6581, 0.8143], ["O", 0.8625, 0.2022, 0.9623], ["Al", 0.0415, 0.0426, 0.892], ["O", 0.0284, 0.0348, 0.9621], ["O", 0.0142, 0.5115, 0.9648], ["Er", 0.0175, 0.6209, 0.7507], ["Al", 0.2094, 0.7094, 0.6822], ["O", 0.9947, 0.0259, 0.6571], ["Al", 0.4186, 0.3534, 0.682], ["O", 0.5555, 0.2954, 0.8621], ["Al", 0.6756, 0.3687, 0.8311], ["Er", 0.3885, 0.5982, 0.7345], ["O", 0.3578, 0.8956, 0.8669], ["Al", 0.7108, 0.6575, 0.7909], ["O", 0.6408, 0.3512, 0.7581], ["O", 0.3437, 0.7053, 0.6553], ["O", 0.6857, 0.1123, 0.8773], ["O", 0.5039, 0.8291, 0.7546], ["Al", 0.5292, 0.6828, 0.9319], ["O", 0.1838, 0.1962, 0.9183], ["O", 0.8396, 0.7642, 0.8208], ["O", 0.3087, 0.3933, 0.7057], ["Al", 0.6949, 0.2294, 0.7697], ["Al", 0.8581, 0.0536, 0.6826], ["O", 0.319, 0.3185, 0.8295], ["Al", 0.6777, 0.7142, 0.6808], ["O", 0.8023, 0.6313, 0.9614], ["O", 0.4976, 0.4861, 0.9633], ["O", 0.161, 0.355, 0.6546], ["O", 0.8328, 0.1654, 0.6525], ["O", 0.0607, 0.7216, 0.7013], ["Al", 0.9332, 0.2391, 0.7438], ["O", 0.0194, 0.3719, 0.9212], ["O", 0.828, 0.89, 0.7008], ["Al", 0.0225, 0.2, 0.9401], ["O", 0.0452, 0.0842, 0.8109], ["Al", 0.3589, 0.7406, 0.8823], ["O", 0.2412, 0.8185, 0.7572], ["O", 0.0598, 0.7388, 0.8643], ["O", 0.5214, 0.5126, 0.6573], ["O", 0.498, 0.9967, 0.9627], ["Er", 0.0436, 0.3276, 0.8066], ["Al", 0.3582, 0.8577, 0.941], ["Er", 0.1555, 0.0931, 0.7636], ["O", 0.3698, 0.8526, 0.7022], ["O", 0.3774, 0.3028, 0.7675], ["O", 0.7635, 0.1057, 0.7591], ["O", 0.6884, 0.3366, 0.9627], ["Al", 0.8321, 0.7916, 0.7345], ["O", 0.678, 0.0358, 0.6954], ["Al", 0.9098, 0.5825, 0.6804], ["O", 0.4032, 0.6451, 0.8546], ["Er", 0.5543, 0.0177, 0.8363], ["O", 0.1856, 0.0539, 0.8655], ["O", 0.9767, 0.225, 0.7054], ["Er", 0.1271, 0.9595, 0.6922], ["Al", 0.8632, 0.1418, 0.8764], ["O", 0.8518, 0.5015, 0.8404], ["O", 0.4701, 0.8034, 0.9149], ["O", 0.5277, 0.7173, 0.6992], ["Al", 0.4375, 0.4121, 0.7991], ["O", 0.7895, 0.4217, 0.9137], ["O", 0.3138, 0.6743, 0.9621], ["Al", 0.954, 0.6885, 0.8316], ["O", 0.5085, 0.0945, 0.7523], ["O", 0.0642, 0.9084, 0.9107], ["Al", 0.867, 0.3675, 0.9449], ["O", 0.7136, 0.6319, 0.7117], ["Er", 0.5559, 0.1857, 0.9054], ["Al", 0.6713, 0.9256, 0.7724], ["O", 0.8462, 0.4692, 0.7117], ["O", 0.7504, 0.8188, 0.767], ["O", 0.6189, 0.4783, 0.8118], ["O", 0.662, 0.8378, 0.6531], ["O", 0.3352, 0.1945, 0.6577], ["O", 0.2876, 0.1053, 0.7235], ["O", 0.0629, 0.7107, 0.8007], ["Al", 0.6713, 0.5023, 0.9357], ["O", 0.1923, 0.858, 0.9626], ["O", 0.0192, 0.8998, 0.7385], ["O", 0.6325, 0.7947, 0.962]]}, "structure_after_r2scan": {"lattice_angstrom": [[9.228, 5.328, 0.0], [-9.228, 5.328, 0.0], [0.0, 0.0, 44.329]], "sites_fractional": [["Si", 0.0031, 0.5049, 0.6179], ["Si", 0.1684, 0.8349, 0.6191], ["Si", 0.9979, 0.0034, 0.6201], ["Si", 0.1639, 0.3354, 0.6192], ["Si", 0.3331, 0.6703, 0.6181], ["Si", 0.332, 0.171, 0.6197], ["Si", 0.5021, 0.5004, 0.6194], ["Si", 0.6647, 0.8337, 0.6163], ["Si", 0.4988, 0.9994, 0.6162], ["Si", 0.6689, 0.33, 0.6183], ["Si", 0.832, 0.6657, 0.6188], ["Si", 0.8345, 0.1662, 0.6161], ["C", 0.1676, 0.6691, 0.6035], ["C", 0.3326, 0.0033, 0.6048], ["C", 0.1648, 0.1683, 0.605], ["C", 0.3346, 0.5015, 0.6056], ["C", 0.4989, 0.8333, 0.6029], ["C", 0.502, 0.3342, 0.6051], ["C", 0.6668, 0.6667, 0.6044], ["C", 0.8333, 0.9995, 0.6034], ["C", 0.6668, 0.1656, 0.6028], ["C", 0.8334, 0.5004, 0.6046], ["C", 0.9997, 0.8352, 0.606], ["C", 0.9995, 0.3362, 0.604], ["Si", 0.1668, 0.6671, 0.5613], ["Si", 0.3328, 0.0008, 0.5618], ["Si", 0.1661, 0.1666, 0.5621], ["Si", 0.3336, 0.5001, 0.5621], ["Si", 0.4995, 0.833, 0.5608], ["Si", 0.5002, 0.3333, 0.562], ["Si", 0.6666, 0.6661, 0.5615], ["Si", 0.8338, 0.9998, 0.5611], ["Si", 0.6666, 0.1665, 0.5608], ["Si", 0.8333, 0.5, 0.5616], ["Si", 1.0, 0.8339, 0.5623], ["Si", 0.0001, 0.3341, 0.5614], ["C", 0.1667, 0.5, 0.5473], ["C", 0.3333, 0.8333, 0.5473], ["C", 0.1667, 1.0, 0.5473], ["C", 0.3333, 0.3333, 0.5473], ["C", 0.5, 0.6667, 0.5473], ["C", 0.5, 0.1667, 0.5473], ["C", 0.6667, 0.5, 0.5473], ["C", 0.8333, 0.8333, 0.5473], ["C", 0.6667, 1.0, 0.5473], ["C", 0.8333, 0.3333, 0.5473], ["C", 0.0, 0.6667, 0.5473], ["C", 0.0, 0.1667, 0.5473], ["Si", 0.1667, 0.5, 0.5046], ["Si", 0.3333, 0.8333, 0.5046], ["Si", 0.1667, 1.0, 0.5046], ["Si", 0.3333, 0.3333, 0.5046], ["Si", 0.5, 0.6667, 0.5046], ["Si", 0.5, 0.1667, 0.5046], ["Si", 0.6667, 0.5, 0.5046], ["Si", 0.8333, 0.8333, 0.5046], ["Si", 0.6667, 1.0, 0.5046], ["Si", 0.8333, 0.3333, 0.5046], ["Si", 0.0, 0.6667, 0.5046], ["Si", 0.0, 0.1667, 0.5046], ["C", 0.1667, 0.6667, 0.4904], ["C", 0.3333, 0.0, 0.4904], ["C", 0.1667, 0.1667, 0.4904], ["C", 0.3333, 0.5, 0.4904], ["C", 0.5, 0.8333, 0.4904], ["C", 0.5, 0.3333, 0.4904], ["C", 0.6667, 0.6667, 0.4904], ["C", 0.8333, 0.0, 0.4904], ["C", 0.6667, 0.1667, 0.4904], ["C", 0.8333, 0.5, 0.4904], ["C", 0.0, 0.8333, 0.4904], ["C", 0.0, 0.3333, 0.4904], ["Si", 0.1667, 0.6667, 0.4478], ["Si", 0.3333, 0.0, 0.4478], ["Si", 0.1667, 0.1667, 0.4478], ["Si", 0.3333, 0.5, 0.4478], ["Si", 0.5, 0.8333, 0.4478], ["Si", 0.5, 0.3333, 0.4478], ["Si", 0.6667, 0.6667, 0.4478], ["Si", 0.8333, 0.0, 0.4478], ["Si", 0.6667, 0.1667, 0.4478], ["Si", 0.8333, 0.5, 0.4478], ["Si", 0.0, 0.8333, 0.4478], ["Si", 0.0, 0.3333, 0.4478], ["C", 1.0, 0.5, 0.4337], ["C", 0.1667, 0.8333, 0.4337], ["C", 0.0, 0.0, 0.4337], ["C", 0.1667, 0.3333, 0.4337], ["C", 0.3333, 0.6667, 0.4337], ["C", 0.3333, 0.1667, 0.4337], ["C", 0.5, 0.5, 0.4337], ["C", 0.6667, 0.8333, 0.4337], ["C", 0.5, 1.0, 0.4337], ["C", 0.6667, 0.3333, 0.4337], ["C", 0.8333, 0.6667, 0.4337], ["C", 0.8333, 0.1667, 0.4337], ["Si", 1.0, 0.5, 0.391], ["Si", 0.1667, 0.8333, 0.391], ["Si", 0.0, 0.0, 0.391], ["Si", 0.1667, 0.3333, 0.391], ["Si", 0.3333, 0.6667, 0.391], ["Si", 0.3333, 0.1667, 0.391], ["Si", 0.5, 0.5, 0.391], ["Si", 0.6667, 0.8333, 0.391], ["Si", 0.5, 1.0, 0.391], ["Si", 0.6667, 0.3333, 0.391], ["Si", 0.8333, 0.6667, 0.391], ["Si", 0.8333, 0.1667, 0.391], ["C", 0.1667, 0.6667, 0.3768], ["C", 0.3333, 0.0, 0.3768], ["C", 0.1667, 0.1667, 0.3768], ["C", 0.3333, 0.5, 0.3768], ["C", 0.5, 0.8333, 0.3768], ["C", 0.5, 0.3333, 0.3768], ["C", 0.6667, 0.6667, 0.3768], ["C", 0.8333, 0.0, 0.3768], ["C", 0.6667, 0.1667, 0.3768], ["C", 0.8333, 0.5, 0.3768], ["C", 0.0, 0.8333, 0.3768], ["C", 0.0, 0.3333, 0.3768], ["H", 0.1667, 0.6667, 0.3526], ["H", 0.3333, 0.0, 0.3526], ["H", 0.1667, 0.1667, 0.3526], ["H", 0.3333, 0.5, 0.3526], ["H", 0.5, 0.8333, 0.3526], ["H", 0.5, 0.3333, 0.3526], ["H", 0.6667, 0.6667, 0.3526], ["H", 0.8333, 0.0, 0.3526], ["H", 0.6667, 0.1667, 0.3526], ["H", 0.8333, 0.5, 0.3526], ["H", 0.0, 0.8333, 0.3526], ["H", 0.0, 0.3333, 0.3526], ["Si", 0.0031, 0.5005, 0.9999], ["Si", 0.1703, 0.8355, 0.9994], ["Si", 0.0021, 0.0012, 0.9989], ["Si", 0.1684, 0.3322, 0.0017], ["Si", 0.3311, 0.6659, 0.9999], ["Si", 0.3338, 0.1651, 0.0012], ["Si", 0.5009, 0.4978, 0.0021], ["Si", 0.6591, 0.8241, 0.9982], ["Si", 0.5015, 0.9995, 0.9994], ["Si", 0.6727, 0.334, 0.9987], ["Si", 0.8286, 0.6605, 0.9981], ["Si", 0.8365, 0.166, 0.9992], ["C", 0.1667, 0.6674, 0.0138], ["C", 0.3353, 0.0002, 0.0146], ["C", 0.1673, 0.1659, 0.0151], ["C", 0.3342, 0.5006, 0.0142], ["C", 0.4981, 0.8315, 0.0139], ["C", 0.5035, 0.3314, 0.014], ["C", 0.6667, 0.6646, 0.0146], ["C", 0.8311, 0.9959, 0.0119], ["C", 0.6694, 0.1662, 0.0128], ["C", 0.8363, 0.4994, 0.0139], ["C", 0.9992, 0.8314, 0.0117], ["C", 0.0017, 0.3328, 0.0144], ["Si", 0.1665, 0.6671, 0.0566], ["Si", 0.3337, 0.9999, 0.0568], ["Si", 0.1664, 0.1662, 0.0571], ["Si", 0.3335, 0.5006, 0.057], ["Si", 0.4994, 0.8328, 0.0564], ["Si", 0.5012, 0.3327, 0.0568], ["Si", 0.667, 0.6666, 0.0567], ["Si", 0.8325, 0.9989, 0.0558], ["Si", 0.6672, 0.1667, 0.0562], ["Si", 0.8338, 0.4999, 0.0564], ["Si", 0.9995, 0.8327, 0.0557], ["Si", 0.9999, 0.333, 0.0568], ["C", 0.1667, 0.5, 0.0709], ["C", 0.3333, 0.8333, 0.0709], ["C", 0.1667, 1.0, 0.0709], ["C", 0.3333, 0.3333, 0.0709], ["C", 0.5, 0.6667, 0.0709], ["C", 0.5, 0.1667, 0.0709], ["C", 0.6667, 0.5, 0.0709], ["C", 0.8333, 0.8333, 0.0709], ["C", 0.6667, 1.0, 0.0709], ["C", 0.8333, 0.3333, 0.0709], ["C", 0.0, 0.6667, 0.0709], ["C", 0.0, 0.1667, 0.0709], ["Si", 0.1667, 0.5, 0.1136], ["Si", 0.3333, 0.8333, 0.1136], ["Si", 0.1667, 1.0, 0.1136], ["Si", 0.3333, 0.3333, 0.1136], ["Si", 0.5, 0.6667, 0.1136], ["Si", 0.5, 0.1667, 0.1136], ["Si", 0.6667, 0.5, 0.1136], ["Si", 0.8333, 0.8333, 0.1136], ["Si", 0.6667, 1.0, 0.1136], ["Si", 0.8333, 0.3333, 0.1136], ["Si", 0.0, 0.6667, 0.1136], ["Si", 0.0, 0.1667, 0.1136], ["C", 0.1667, 0.6667, 0.1278], ["C", 0.3333, 0.0, 0.1278], ["C", 0.1667, 0.1667, 0.1278], ["C", 0.3333, 0.5, 0.1278], ["C", 0.5, 0.8333, 0.1278], ["C", 0.5, 0.3333, 0.1278], ["C", 0.6667, 0.6667, 0.1278], ["C", 0.8333, 0.0, 0.1278], ["C", 0.6667, 0.1667, 0.1278], ["C", 0.8333, 0.5, 0.1278], ["C", 0.0, 0.8333, 0.1278], ["C", 0.0, 0.3333, 0.1278], ["Si", 0.1667, 0.6667, 0.1704], ["Si", 0.3333, 0.0, 0.1704], ["Si", 0.1667, 0.1667, 0.1704], ["Si", 0.3333, 0.5, 0.1704], ["Si", 0.5, 0.8333, 0.1704], ["Si", 0.5, 0.3333, 0.1704], ["Si", 0.6667, 0.6667, 0.1704], ["Si", 0.8333, 0.0, 0.1704], ["Si", 0.6667, 0.1667, 0.1704], ["Si", 0.8333, 0.5, 0.1704], ["Si", 0.0, 0.8333, 0.1704], ["Si", 0.0, 0.3333, 0.1704], ["C", 1.0, 0.5, 0.1845], ["C", 0.1667, 0.8333, 0.1845], ["C", 0.0, 0.0, 0.1845], ["C", 0.1667, 0.3333, 0.1845], ["C", 0.3333, 0.6667, 0.1845], ["C", 0.3333, 0.1667, 0.1845], ["C", 0.5, 0.5, 0.1845], ["C", 0.6667, 0.8333, 0.1845], ["C", 0.5, 1.0, 0.1845], ["C", 0.6667, 0.3333, 0.1845], ["C", 0.8333, 0.6667, 0.1845], ["C", 0.8333, 0.1667, 0.1845], ["Si", 1.0, 0.5, 0.2272], ["Si", 0.1667, 0.8333, 0.2272], ["Si", 0.0, 0.0, 0.2272], ["Si", 0.1667, 0.3333, 0.2272], ["Si", 0.3333, 0.6667, 0.2272], ["Si", 0.3333, 0.1667, 0.2272], ["Si", 0.5, 0.5, 0.2272], ["Si", 0.6667, 0.8333, 0.2272], ["Si", 0.5, 1.0, 0.2272], ["Si", 0.6667, 0.3333, 0.2272], ["Si", 0.8333, 0.6667, 0.2272], ["Si", 0.8333, 0.1667, 0.2272], ["C", 0.1667, 0.6667, 0.2414], ["C", 0.3333, 0.0, 0.2414], ["C", 0.1667, 0.1667, 0.2414], ["C", 0.3333, 0.5, 0.2414], ["C", 0.5, 0.8333, 0.2414], ["C", 0.5, 0.3333, 0.2414], ["C", 0.6667, 0.6667, 0.2414], ["C", 0.8333, 0.0, 0.2414], ["C", 0.6667, 0.1667, 0.2414], ["C", 0.8333, 0.5, 0.2414], ["C", 0.0, 0.8333, 0.2414], ["C", 0.0, 0.3333, 0.2414], ["H", 0.1667, 0.6667, 0.2656], ["H", 0.3333, 0.0, 0.2656], ["H", 0.1667, 0.1667, 0.2656], ["H", 0.3333, 0.5, 0.2656], ["H", 0.5, 0.8333, 0.2656], ["H", 0.5, 0.3333, 0.2656], ["H", 0.6667, 0.6667, 0.2656], ["H", 0.8333, 0.0, 0.2656], ["H", 0.6667, 0.1667, 0.2656], ["H", 0.8333, 0.5, 0.2656], ["H", 0.0, 0.8333, 0.2656], ["H", 0.0, 0.3333, 0.2656], ["O", 0.1722, 0.8307, 0.6559], ["Al", 0.5037, 0.8444, 0.6794], ["O", 0.8402, 0.9265, 0.8638], ["O", 0.1771, 0.609, 0.903], ["O", 0.6715, 0.8972, 0.8128], ["O", 0.4983, 0.3458, 0.9197], ["O", 0.2255, 0.9729, 0.8032], ["O", 0.8013, 0.5879, 0.7571], ["O", 0.517, 0.3072, 0.7065], ["O", 0.3878, 0.5303, 0.7897], ["O", 0.1419, 0.4798, 0.8246], ["O", 0.3219, 0.9799, 0.9153], ["O", 0.348, 0.777, 0.8099], ["Al", 0.1807, 0.0085, 0.9393], ["Er", 0.4729, 0.4661, 0.8816], ["Al", 0.1714, 0.8625, 0.883], ["O", 0.6233, 0.1797, 0.8097], ["O", 0.5136, 0.9994, 0.6533], ["Al", 0.3832, 0.8791, 0.7398], ["O", 0.0146, 0.5295, 0.6552], ["O", 0.178, 0.3352, 0.9638], ["Al", 0.1817, 0.5034, 0.9354], ["O", 0.344, 0.4906, 0.9205], ["O", 0.6844, 0.3124, 0.6551], ["Al", 0.6698, 0.15, 0.6703], ["Al", 0.8263, 0.8857, 0.8255], ["Al", 0.6819, 0.4374, 0.7259], ["Er", 0.9783, 0.4445, 0.8747], ["O", 0.8186, 0.6507, 0.6567], ["O", 0.9078, 0.0616, 0.9093], ["O", 0.8851, 0.3314, 0.7635], ["Al", 0.3355, 0.3235, 0.9414], ["Al", 0.4385, 0.1914, 0.7392], ["O", 0.6227, 0.6192, 0.913], ["Al", 0.1688, 0.0642, 0.8282], ["O", 0.1634, 0.525, 0.7095], ["O", 0.06, 0.2092, 0.7654], ["Al", 0.2056, 0.7993, 0.7951], ["O", 0.9266, 0.2291, 0.8555], ["Al", 0.1323, 0.354, 0.6934], ["O", 0.3242, 0.1665, 0.9641], ["Al", 0.3241, 0.604, 0.8195], ["O", 0.8584, 0.1862, 0.9618], ["Al", 0.9888, 0.9707, 0.8903], ["O", 0.0258, 0.0262, 0.9622], ["O", 0.0117, 0.4933, 0.9624], ["Er", 0.9961, 0.5708, 0.7478], ["Al", 0.1913, 0.6883, 0.6809], ["O", 0.9837, 0.0081, 0.6574], ["Al", 0.4085, 0.3372, 0.6812], ["O", 0.5297, 0.291, 0.8619], ["Al", 0.6405, 0.3354, 0.8294], ["Er", 0.3739, 0.5784, 0.7333], ["O", 0.3292, 0.8595, 0.8658], ["Al", 0.7106, 0.6106, 0.7883], ["O", 0.6227, 0.3149, 0.7558], ["O", 0.3354, 0.6951, 0.6549], ["O", 0.6405, 0.0559, 0.8755], ["O", 0.479, 0.7966, 0.754], ["Al", 0.5135, 0.6792, 0.9342], ["O", 0.1869, 0.1777, 0.9198], ["O", 0.814, 0.713, 0.8201], ["O", 0.2999, 0.3743, 0.7058], ["Al", 0.6725, 0.1917, 0.7695], ["Al", 0.8419, 0.0267, 0.6824], ["O", 0.252, 0.2553, 0.8223], ["Al", 0.658, 0.688, 0.6799], ["O", 0.7995, 0.6329, 0.9622], ["O", 0.4925, 0.4817, 0.9647], ["O", 0.1521, 0.3412, 0.6552], ["O", 0.8255, 0.1529, 0.6533], ["O", 0.0382, 0.6921, 0.7012], ["Al", 0.9152, 0.1986, 0.7458], ["O", 0.0255, 0.3429, 0.9201], ["O", 0.8119, 0.8586, 0.7002], ["Al", 0.0244, 0.18, 0.9378], ["O", 0.9968, 0.0204, 0.8116], ["Al", 0.3418, 0.7155, 0.8832], ["O", 0.2124, 0.7711, 0.7561], ["O", 0.0343, 0.6975, 0.8642], ["O", 0.5158, 0.5023, 0.6572], ["O", 0.4974, 0.9935, 0.9628], ["Er", 0.0344, 0.2644, 0.8123], ["Al", 0.3569, 0.861, 0.9409], ["Er", 0.1387, 0.0581, 0.7635], ["O", 0.3514, 0.8274, 0.7018], ["O", 0.3568, 0.2569, 0.7655], ["O", 0.7442, 0.0622, 0.7612], ["O", 0.6942, 0.3465, 0.961], ["Al", 0.8072, 0.7519, 0.7336], ["O", 0.6679, 0.0181, 0.6958], ["Al", 0.8912, 0.5542, 0.6785], ["O", 0.4035, 0.6257, 0.8573], ["Er", 0.5201, 0.9685, 0.8342], ["O", 0.1385, 0.0012, 0.8645], ["O", 0.9662, 0.1923, 0.7069], ["Er", 0.0924, 0.9232, 0.6933], ["Al", 0.8143, 0.0759, 0.8775], ["O", 0.8206, 0.4543, 0.8395], ["O", 0.4534, 0.7923, 0.9154], ["O", 0.5139, 0.6991, 0.6986], ["Al", 0.3913, 0.3671, 0.7963], ["O", 0.7888, 0.346, 0.9067], ["O", 0.3147, 0.6614, 0.9618], ["Al", 0.9313, 0.6401, 0.8316], ["O", 0.4863, 0.0573, 0.752], ["O", 0.0502, 0.8768, 0.9125], ["Al", 0.8665, 0.3422, 0.9419], ["O", 0.6864, 0.5948, 0.7105], ["Er", 0.5538, 0.1832, 0.9018], ["Al", 0.643, 0.878, 0.7724], ["O", 0.8279, 0.4346, 0.7087], ["O", 0.7014, 0.7504, 0.7661], ["O", 0.5807, 0.4453, 0.8077], ["O", 0.6551, 0.8271, 0.6535], ["O", 0.3296, 0.187, 0.6564], ["O", 0.2619, 0.0624, 0.7229], ["O", 0.0271, 0.66, 0.7985], ["Al", 0.6492, 0.5023, 0.9415], ["O", 0.1949, 0.8547, 0.9624], ["O", 0.9907, 0.8718, 0.7394], ["O", 0.6278, 0.7922, 0.9627]]}, "definitions": "The barrier for holes is the channel's valence edge less the insulator's, and that for electrons is the insulator's conduction edge less the channel's. By our own rule, the glass's valence edge passes over one filled level for every 20 anions, which in oxides usually puts it 0.2 to 0.7 eV under the highest, and with nitrogen can put it further. Its conduction edge passes over up to as many empty levels that are spread over fewer than ten atoms.", "run_times": ["r²SCAN and HSE06 on the channel's crystal in our DFT code (8 atoms): 8 s on 16 vCPUs (Intel Xeon).", "melt, quench and vibrations of the glass with PET-MAD, 6 runs (115 atoms): 2,138 to 3,420 s each on 4 vCPUs (AMD EPYC).", "r²SCAN relaxation of the glass in our DFT code, 6 runs (115 atoms): 118 to 234 s each on 16 vCPUs (AMD EPYC, Intel Xeon).", "levels of the glass in our DFT code, once with HSE06 and twice with dielectric-dependent PBE0, 6 runs (115 atoms): 159 to 412 s each on 16 vCPUs (AMD EPYC, Intel Xeon).", "melt and quench of the insulator on the channel with PET-MAD, 10 runs (290 atoms): 1,156 to 3,574 s each on 16 vCPUs (AMD EPYC, Intel Xeon).", "r²SCAN relaxation of the stack in our DFT code, 10 runs (386 atoms): 184 to 381 s each on 16 vCPUs (AMD EPYC, Intel Xeon)."]}